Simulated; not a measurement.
{"formula": "Na3Si17", "space_group": "Fd-3m", "property": "relaxed structure and ground state", "method": {"name": "BEEF-vdW", "program": "VASP 6.6.1", "in_general": "The crystal is relaxed with density functional theory in VASP, a plane-wave PAW code, using BEEF-vdW, a nonlocal van der Waals functional that was trained on molecules, solids and surfaces, with spin. DFT starts from a learned potential's guess (PET-MAD or PET-OMat) where that lies near the starting structure, and from the starting structure too where the guess goes far. A few collinear magnetic orders are tried wherever a moment survives, and the relaxation keeps the starting symmetry unless such an order lowers it. All this is at 0 K, for perfectly ordered crystals, without zero-point energy, spin–orbit coupling or a Hubbard U. VASP gives the energies, forces and stresses, and our own optimiser moves the atoms and the cell, with the stress corrected for the finite cutoff."}, "structure": {"origin_choice": 2, "cell": {"a": 14.766}, "sites": [["Na", "8a", 0.125, 0.125, 0.125], ["Na", "16d", 0.5, 0.5, 0.5], ["Si", "8b", 0.375, 0.375, 0.375], ["Si", "32e", 0.2822, 0.2822, 0.2822], ["Si", "96g", 0.0674, 0.0674, 0.8711]], "relaxed_in": "BEEF-vdW", "starting_structure": "a measured one from the Crystallography Open Database", "before_relaxation": {"space_group": "Fd-3m", "origin_choice": 2, "cell": {"a": 14.716}, "sites": [["Na", "8a", 0.125, 0.125, 0.125], ["Na", "16d", 0.5, 0.5, 0.5], ["Si", "8b", 0.375, 0.375, 0.375], ["Si", "32e", 0.282, 0.282, 0.282], ["Si", "96g", 0.0674, 0.0674, 0.8712]]}}, "values": {"volume_Å3_per_atom": 20.12, "density_g_per_cm3": 2.25, "formation_energy_eV_per_atom": 0.032, "band_gap_eV": 0.0, "magnetic_order": "none"}, "measured": ["Measured at an unlisted temperature: a = 14.716 Å (Stefanoski et al., Crystal Growth & Design, 2013; COD 4507227). The relaxed volume is 1.0% larger. In the measured cell, the relaxed fractional coordinates put every atom within 0.01 Å of its measured place."], "notes_on_the_results": {"notes": ["Relaxed Na₃Si₁₇: space group Fd-3m, 40 atoms in the primitive cell, 20.12 Å³ per atom, 2.25 g/cm³", "Neighbours: Na1 has 28 Si (12 at 3.94 and 16 at 4.02 Å). Na2 has 20 Si (2 at 3.20, 6 at 3.29 and 12 at 3.38 Å). Si1 has 4 Si at 2.37 Å and 4 Na at 3.20 Å. Si2 has 4 Si (1 at 2.37 and 3 at 2.38 Å) and 3 Na at 3.29 Å. Si3 has 4 Si (2 at 2.37, 1 at 2.38 and 1 at 2.40 Å) and 2 Na at 3.38 Å [2 more Na at 3.94 to 4.02 Å].", "Formation energy: 0.032 eV per atom, from bcc Na (space group Im-3m) and Si (space group Fd-3m).", "Magnetism: no moments survive from a start with parallel spins.", "Band gap (BEEF-vdW): none, so it is a metal. Its Fermi level lies about 0.8 eV above a gap of about 0.9 eV, with 6 electrons between them for every 40 atoms. The density of states at the Fermi level, averaged over about 0.1 eV, is 0.34 per eV per atom."]}, "run_times": {"this_calculation": ["The learned potential PET-MAD, first guess at the structure, which DFT may not use (40 atoms): 10 s on 4 vCPUs (Intel Xeon).", "VASP, BEEF-vdW single point (40 atoms, 2×2×2 k-mesh, spin-polarised, light settings): 2.1 min on 32 vCPUs (AMD EPYC).", "The learned potential PET-OMat, finite-difference Hessian to precondition DFT's relaxation, 2 runs (40 atoms): 11 s each on 4 vCPUs (AMD EPYC).", "VASP, BEEF-vdW relaxation, 2 runs (40 atoms): 6.5 min (3×3×3 k-mesh, 4 steps) and 6.8 min (4×4×4 k-mesh, 3 steps) on 32 vCPUs (AMD EPYC).", "VASP, BEEF-vdW single point with band energies (40 atoms, 4×4×4 k-mesh, bands at 22 k-points): 3.0 min on 32 vCPUs (AMD EPYC).", "Together these used 9.9 vCPU-hours."]}}